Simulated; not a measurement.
{"film": "amorphous InGaZnO₄ of low density (4.75 g/cm³)", "defect": "one H in an oxygen vacancy", "method": "Plane-wave PAW DFT in VASP 6.6.1, with the potentials In_d, Ga_d_GW, Zn, O and H, at 450 eV, in a periodic amorphous cell of about 72 metal atoms, made self-consistent at the one k-point (¼, ¼, ¼). Each run begins with a rough one in PBEsol, which in a charged cell gives a BRMIX warning, as it starts from neutral atoms. Every run is a single point at a structure that r²SCAN relaxed in our DFT code, in a cell that a learned potential had quenched. A defect's structure is a minimum from a search about one site. It needn't be the lowest there, nor its charge the stable one. The cell has one defect for about 100 O, and a uniform background cancels any charge. Its O are matched to the perfect film's by the least movement, which also names any vacant site, and a distance from the defect is from the nearest of that site and its H. r²SCAN and LAK are meta-GGAs, and HSE06 is a screened hybrid. A quadrupole coupling, as NMR sees it, is C_Q = eQV_zz/h, where V_zz is the largest principal value in size of the electric field gradient at the nucleus, with the atoms at rest and no spin. η is that tensor's asymmetry, from 0 to 1, and near 1 the sign of C_Q means little. Q is 2.85783 for ²H, −25.58 for ¹⁷O, 772 for ¹¹⁵In, 107 for ⁷¹Ga and 122 for ⁶⁷Zn, in mb (Pyykkö, Mol. Phys. 116, 1328, 2018), the last good to 8%. The cores are frozen, so their polarisation is left out. The atoms described are any H, any hydroxyl's O, the nearest metal to any H on metal and, where electrons are trapped, the nearby metal or pair of metals whose spheres gain most s electrons in r²SCAN. Beside an H, those must also match the metals that hold the electrons in our DFT code. If that leaves no O or no metal, the most changed one is added, which is that within 4 Å whose 1s level the defect moves most, up or down. In, Ga and Zn count as bonded to O within 2.65, 2.35 and 2.5 Å, and to H within 2.45, 2.2 and 2.25, and H to O within 1.3.", "film's_making": "The film is modelled by 8 cubic, periodic and stoichiometric cells of 168 atoms, with no surface and no hydrogen of their own. A learned potential cooled each from a melt, at 10 K/ps from 1,900 to 700 K, in a swollen box that it then released, which left it less dense, with wider voids. r²SCAN relaxed the cells to zero pressure, though a cube keeps a shear stress of about 1 GPa, and aged them: it put a vacancy (neutral, and +2) or a proton at each O, or a hydride beside each metal atom, relaxed, undid that and relaxed again, and kept any form that was over 0.04 eV lower with no O–O or metal–metal bond. A wider search can still find lower ones. A sputtered or ALD film isn't made so, and its structure may differ.", "known_errors": "Against PySCF's r²SCAN with all electrons in 11 small molecules, the gradients at In, Ga and Zn were on average 10 to 12% too small with the usual potentials, and 2 to 4% with semicore ones, which free the next s and p shells. With either they were about 4% too small at O, and 3% too large at H. In four cells of amorphous InGaZnO₄, semicore potentials raised In's by 10%, Ga's by 9% and Zn's by 4%. No value here is corrected for that. In five defects' cells with the usual potentials, a cutoff of 600 eV or four k-points moved an element's in r²SCAN by under 1% on average. No larger cell was tried, and no second code has repeated a film.", "lab_check": "Against seven measured couplings of Zn, Ga and O in crystalline oxides and hydroxides, r²SCAN's median miss was 20%, which misses our bar of 15%, LAK's 20% and HSE06's 18%. r²SCAN's were 20 to 26% too small at three Ga, 43% at the one Zn, and up to 17% too large at three O. With semicore potentials, which we tried afterwards, its median miss was 18%. We found none at In or H, or in a film.", "series": "Quadrupole couplings: single H atoms in oxygen vacancies in amorphous InGaZnO₄ of low density (4.75 g/cm³)", "cell": {"name": "cell 5, site 161", "atoms_with_no_defect": "In24 Ga24 Zn24 O96", "side_Å": 13.77, "film's_density_g/cm³": 4.75}, "charge": "+1", "hydrogen_is": "H on metal", "metals_about_the_vacant_site_in_the_perfect_film": "In2Ga", "atoms_within_4_Å_of_the_defect_or_described_below,_by_their_numbers_in_this_cell,_xyz_in_Å": "the vacant site: 0.07 0.16 0.21; H 167: 0.00 0.00 0.00; Ga 41: 0.63 -0.16 -1.55; In 19: -1.79 -0.61 0.64; In 5: 1.18 0.18 2.40; O 113: -0.89 -0.19 2.49; O 98: -0.60 0.85 -2.45; O 161: 0.39 -1.95 -1.89; O 102: 2.29 0.57 -1.62; O 155: -0.86 -2.67 0.88; O 109: 2.25 -1.39 1.53; O 139: 2.25 1.71 1.59; O 77: -2.87 0.87 -0.32; Ga 33: -2.06 1.77 -1.74; In 12: 3.49 1.43 -0.11; Zn 49: -0.24 -3.63 -0.84; In 9: 1.19 -3.21 1.88", "nuclei": [{"nucleus": "²H of atom 167", "is": "an H on metal", "neighbours_(and_how_many_O_each_metal_has)": "Ga at 1.67 Å (3 O), In at 1.99 Å (4 O); nearest O at 2.66 and 2.67 Å", "C_Q_MHz": {"r²SCAN": 0.062, "LAK": 0.064, "HSE06": 0.063}, "η": {"r²SCAN": 0.37, "LAK": 0.37, "HSE06": 0.38}}, {"nucleus": "¹⁷O of atom 113", "is": "the most changed O within 4 Å", "neighbours_(and_how_many_O_each_metal_has)": "Ga at 1.90 Å (4 O), In at 2.10 Å (4 O), In at 2.11 Å (4 O)", "from_the_defect_Å": 2.5, "in_the_perfect_film": "Ga at 1.85 Å (4 O), In at 2.10 Å (5 O), In at 2.15 Å (5 O)", "moved_from_there_Å": 0.2, "in_the_perfect_film_in_r²SCAN": {"C_Q_MHz": 4.73, "η": 0.09}, "C_Q_MHz": {"r²SCAN": 5.76, "LAK": 5.4, "HSE06": 5.92}, "η": {"r²SCAN": 0.22, "LAK": 0.23, "HSE06": 0.23}}, {"nucleus": "⁷¹Ga of atom 41", "is": "the nearest metal to an H on metal", "neighbours": "O at 1.82, 1.83 and 1.84 Å; H at 1.67 Å; nearest metal Ga at 3.18 Å", "from_the_defect_Å": 1.67, "in_the_perfect_film": "O at 1.82, 1.84, 1.85 and 1.87 Å; nearest metal Ga at 3.21 Å", "moved_from_there_Å": 0.07, "in_the_perfect_film_in_r²SCAN": {"C_Q_MHz": -5.2, "η": 0.38}, "C_Q_MHz": {"r²SCAN": 18.9, "LAK": 18.9, "HSE06": 19.8}, "η": {"r²SCAN": 0.35, "LAK": 0.35, "HSE06": 0.34}}], "other_atoms_within_4_Å": {"columns": "the atom (and its neighbours), its distance from the defect in Å, C_Q in MHz in the perfect film in r²SCAN, the same here in r²SCAN, LAK and HSE06, and η here in r²SCAN", "rows": ["In 19 (4 O and 1 H, was 5 O) 1.99 253 296 288 311 0.74", "In 5 (4 O, was 5 O) 2.46 -176 -192 -189 -205 0.66", "O 98 (InGa2) 2.67 5.31 5.35 4.90 5.57 0.40", "O 161 (Ga2Zn) 2.74 5.45 5.48 5.01 5.68 0.56", "O 102 (InGa2) 2.87 5.39 5.67 5.11 5.91 0.54", "O 155 (In2GaZn) 2.95 -2.19 2.17 2.12 2.29 0.52", "O 109 (In2Ga) 2.97 5.12 4.77 4.34 5.05 0.71", "O 139 (In2Zn) 3.01 5.11 5.15 4.85 5.26 0.57", "O 77 (InGaZn) 3.01 5.48 5.77 5.28 6.00 0.35", "Ga 33 (4 O) 3.23 -12.8 -15.9 -15.9 -16.5 0.41", "In 12 (5 O) 3.66 111 102 100 108 0.23", "Zn 49 (4 O) 3.73 -18.9 -21.7 -21.9 -22.8 0.69", "In 9 (5 O) 3.91 -209 -229 -227 -245 0.90"]}, "run_times": ["r²SCAN ground state, with core levels and field gradients, in VASP, 2 runs (168 atoms): 708 to 758 s each on 16 vCPUs (Intel Xeon).", "LAK ground state, with core levels and field gradients, in VASP (168 atoms): 814 s on 16 vCPUs (Intel Xeon).", "HSE06 ground state, with core levels and field gradients, in VASP (168 atoms): 2,936 s on 16 vCPUs (AMD EPYC)."]}